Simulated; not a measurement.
{"formula": "Sc5Ni2Cu", "space_group": "I4/mcm", "property": "magnetic moments under pressure", "method": {"name": "r²SCAN, from cells of slightly less and more volume with the shape and atoms relaxed, at 0 K", "program": "dft", "known_error": "In our tests of r²SCAN on three strongly magnetic metals, the net moment's fall with pressure was within 12% of the measured one in two of them, but three times too small in YFe₂, and in 29 crystals whose d ln m/d ln V was 1 or more, another meta-GGA found no magnetic order in half, and typically differed by a factor of two in the rest."}, "caution": "Some of these results are doubtful; see the notes after them.", "values": {"log_moment_slope_with_log_volume": null, "hydrostatic_bulk_modulus_GPa": 75.9}, "structure": {"cell": {"a": 7.114, "c": 11.722}, "sites": [["Sc", "4c", 0, 0, 0], ["Sc", "16l", 0.1608, 0.6608, 0.1414], ["Ni", "8h", 0.3704, 0.8704, 0], ["Cu", "4a", 0, 0, 0.25]], "relaxed_in": "r²SCAN", "starting_structure": "a calculated one from the Alexandria database"}, "ground_state": {"method": "r²SCAN", "program": "dft", "energy_above_hull_meV_per_atom": 34, "magnetic_order": "ferromagnetic", "kind_of_order_is_decided_in_this_method": false}, "notes_on_the_results": {"notes": ["With 2% less and more volume (steps of 0.02 in ln V), and the shape and atoms relaxed, in the same magnetic order, the pressure changes by +1.60 and −1.43 GPa, which is a bulk modulus of 75.9 GPa. Each 1% of volume changes a by 0.14% and c by 0.71%.", "The integral of the spin density's size, which is 0.11 μB per atom, changes by +4.64% when squeezed and by −18.76% when stretched. Those make no single slope, as where the spin state changes. The squeezed side alone gives a d ln m/d ln V of −2.32 and the stretched side −9.38, and neither counts as a result.", "In this method a strain lowers the structure's energy, so it is mechanically unstable, and these results are for it with its symmetry kept.", "The remaining notes are on the crystal's structure and ground state.", "The magnetic order is undecided, since the lowest states are too close to rank with confidence. DFT often gives a metal weak moments that the real one lacks, so this one's may not be real."]}, "run_times": {"this_property": ["r²SCAN relaxation in a fixed cell, 7 runs (16 atoms, 7×7×7 k-mesh, spin-polarised): from 69 s to 1.8 min (both of those: 3 steps) on 16 vCPUs (Intel Xeon), summing to 11 min."]}}